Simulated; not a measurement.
{"formula": "C4N4Te", "space_group": "P2_12_12_1", "property": "band gap", "method": {"name": "HSE06, without phonons or spin–orbit coupling, but for the values that name the coupling", "program": "dft", "known_error": ""}, "notes": ["HSE06's band edges were sought on its k-mesh, at points where the ground state's bands lie at or near their edges, and where its own levels pointed to a narrower gap. So a place that symmetry doesn't fix is usually taken from those bands, and is only rough.", "The change that spin–orbit coupling makes to the gap is from HSE06 made self-consistent with it.", "Coordinates of k are in the reciprocal axes of the conventional cell."], "values": {"band_gap_eV": 2.25, "gap_type": "direct", "valence_top_at": "near k = (0.48, 0, 0)", "conduction_bottom_at": "near k = (0.48, 0, 0)", "least_direct_gap_eV": 2.25, "band_gap_with_spin_orbit_eV": 2.26, "least_direct_gap_with_spin_orbit_eV": 2.26}, "structure": {"cell": {"a": 5.932, "b": 7.63, "c": 12.539}, "sites": [["C", "4a", -0.0026, 0.089, 0.0847], ["C", "4a", 0.0046, 0.7053, 0.1001], ["C", "4a", 0.171, 0.8109, 0.1511], ["C", "4a", 0.1684, 1.0014, 0.1445], ["N", "4a", 0.1328, 0.1191, 0.4389], ["N", "4a", 0.1465, 0.6521, 0.4642], ["N", "4a", 0.166, 0.2608, 0.7048], ["N", "4a", 0.1719, 0.9141, 0.6931], ["Te", "4a", 0.0422, 0.5781, 0.7316]], "relaxed_in": "r²SCAN+rVV10", "starting_structure": "a measured one from the Crystallography Open Database"}, "ground_state": {"method": "r²SCAN+rVV10", "program": "dft", "energy_above_hull_meV_per_atom": 544, "band_gap_eV": 1.67, "band_gap_with_spin_orbit_eV": 1.68, "magnetic_order": "none"}, "notes_on_the_results": {"notes": ["The remaining notes are on the crystal's structure and ground state.", "Its volume ends 6% smaller than in the measured structure from which it began. The calculation leaves out thermal and zero-point expansion."]}, "run_times": {"this_property": ["HSE06 single point with band energies (36 atoms, 16 k-points, bands at 6 k-points): 54 s on 32 vCPUs (Intel Xeon).", "HSE06 single point with band energies (36 atoms, 8 k-points, bands at 2 k-points): 52 s on 16 vCPUs (AMD EPYC).", "HSE06+SOC single point with band energies (36 atoms, 8 k-points, bands at 2 k-points): 1.8 min on 32 vCPUs (AMD EPYC).", "Together these used 1.7 vCPU-hours."]}}